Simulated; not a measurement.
{"formula": "RbHgScTe3", "space_group": "Cmcm", "property": "Bader charges", "method": {"name": "r²SCAN+rVV10, with Bader's analysis of the density", "program": "our DFT code", "known_error": "In our tests on over 100 crystals, our DFT code's and VASP's mean charges of an element differed by 0.01 e in the median, and by about 0.3 e at most, in perchlorates, where our DFT code's match a calculation with all the electrons."}, "notes": ["Sites are numbered by element in the order of the structure's list, and are given only where an element's atoms differ by 0.05 e or more.", "A Bader charge is not an oxidation state: in a salt it's usually smaller, and in an alloy it also counts how the atoms share the space.", "Our own script averages the atoms' charges, and gives any maximum of the density on a bond between two like atoms of a non-metal or metalloid to those atoms.", "The values leave out spin–orbit coupling.", "The remaining notes are on the crystal's structure and ground state.", "Without spin–orbit coupling, a narrow gap in r²SCAN+rVV10 of a compound of Sb, Te, Hg or Tl can be too wide as well as too narrow.", "With spin–orbit coupling a gap in r²SCAN+rVV10 is usually too narrow, so it needn't be nearer the real one than the gap without."], "values": {"mean_charges_e": {"Rb": 0.8, "Hg": 0.01, "Sc": 1.72, "Te": -0.84}, "charges_of_unlike_sites_e": {"Te1": -0.78, "Te2": -0.87}, "mean_basin_volumes_Å3": {"Rb": 28.8, "Hg": 25.7, "Sc": 12.3, "Te": 43.8}}, "structure": {"cell": {"a": 4.335, "b": 15.971, "c": 11.45}, "sites": [["Rb", "4c", 0, 0.2446, 0.25], ["Hg", "4c", 0, 0.547, 0.25], ["Sc", "4a", 0, 0, 0], ["Te", "4c", 0, 0.9311, 0.25], ["Te", "8f", 0, 0.3741, 0.5356]], "relaxed_in": "r²SCAN+rVV10", "starting_structure": "a calculated one from the Open Quantum Materials Database"}, "ground_state": {"method": "r²SCAN+rVV10", "program": "our DFT code", "energy_above_hull_meV_per_atom": 12, "magnetic_order": "none"}, "run_times": {"this_property": ["Our DFT code, r²SCAN+rVV10 single point with Bader charges (12 atoms, 120 k-points): 57 s on 4 vCPUs (Intel Xeon)."]}}